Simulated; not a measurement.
{"formula": "Bi2TeS2", "space_group": "R3m", "property": "point defect", "of": {"defect": "Bi vacancy", "site": ["Bi", "3a", 0, 0, 0.2097]}, "method": {"name": "HSE06 supercell at one k-point, with the atoms held where r²SCAN+rVV10 left them after a search in PBEsol, and corrected for its size", "program": "VASP 6.6.1, with our DFT code for the band gap and the permittivities, our DFT code for the step to the valence-band top, and pydefect 0.10.1 for the correction", "known_error": "This sort of defect wasn't checked systematically, but donors' levels deeper than 0.1 eV were 0.3 eV from measured ones on average, and anion vacancies' 0.5 eV. Any check of this hybrid's levels against measurement, here or in the notes, used r²SCAN's step from the supercell's highest filled level to the valence-band top. None was repeated with the hybrid's own step, which is used here. That step is calculated in our DFT code, and is taken to be the same in VASP."}, "notes": ["Charges from +3 to −3 were calculated, in a supercell of 50 atoms whose images lie 10.9 Å apart. There, at one mean-value k-point, away from Γ, VASP relaxed 33 defect structures with PBEsol, and then, with r²SCAN+rVV10, the best at each charge that the defect held. A relaxation stops, often at its first step in the second functional, once it is predicted to gain under 4 meV more in the first or 8 meV in the second, and that gain is counted. One that runs out of steps may have up to 50 meV left. The size correction (after Kumagai and Oba) uses a static permittivity of 14 to 89 by axis. Of two sites it is on the one that is lowest at a charge of −3, by 0.21 eV in PBEsol. Its other charges were started only there, and on another site its levels may differ.", "The remaining notes are on the crystal's structure and ground state.", "The ground state's two gaps alone don't show whether spin–orbit coupling has inverted the bands.", "Without spin–orbit coupling, the gap in r²SCAN+rVV10 of a compound of Pb, Bi or Po can be far wider than the real one, as it is in PbTe and Bi₂Te₃.", "With spin–orbit coupling a gap in r²SCAN+rVV10 is usually too narrow, unless the bands are inverted, so it needn't be nearer the real one than the gap without."], "caution": "Some of these results are doubtful; see the notes after them.", "values": {"host_band_gap_eV": 1.16, "stable_charges": null, "transition_levels": [{"charges": "+3/+2", "above_valence_band_eV": null, "below_conduction_band_eV": null}, {"charges": "+2/+1", "above_valence_band_eV": null, "below_conduction_band_eV": null}, {"charges": "+1/-3", "above_valence_band_eV": 0.62, "below_conduction_band_eV": 0.54}]}, "structure": {"cell": {"a": 4.135, "c": 29.173}, "sites": [["Bi", "3a", 0, 0, 0], ["Bi", "3a", 0, 0, 0.2097], ["Te", "3a", 0, 0, 0.3957], ["S", "3a", 0, 0, 0.6035], ["S", "3a", 0, 0, 0.829]], "relaxed_in": "r²SCAN+rVV10", "starting_structure": "a calculated one, made by putting other elements into a structure from the Materials Project or the Crystallography Open Database and relaxing it with the learned potential PET-OMat"}, "ground_state": {"method": "r²SCAN+rVV10", "program": "our DFT code", "energy_above_hull_meV_per_atom": 21, "magnetic_order": "none"}, "notes_on_the_results": {"notes": ["VASP then ran HSE06 on seven of the defect's structures and on the perfect cell, with the atoms held. Those are the states that were stable in r²SCAN or might become so, and the hybrid hasn't tested any other charge. The valence-band top is the perfect cell's highest level, moved by HSE06's own step from its k-point to the true top, and the gap of 1.2 eV is HSE06's by our DFT code. These values leave out spin–orbit coupling, which narrows the ground state's gap by 0.73 eV. The step from the perfect cell's highest filled level to the valence-band top is 0.23 eV, by two HSE06 runs in our DFT code on r²SCAN+rVV10's structures: the perfect supercell at its one k-point, and the crystal's own cell on a k-mesh. Having only one k-point shifts that level, usually downwards through the exact exchange, and counting the step from it cancels that error.", "A carrier is widely spread in the hybrid. In so small a cell its exchange with itself and the size correction then make its level too deep, so that isn't settled.", "A hybrid can put a charge's structures and spins in another order than r²SCAN+rVV10 does, and tends to favour bonds between anions. So any other one that r²SCAN+rVV10 had relaxed was to be repeated too, if by r²SCAN+rVV10's differences of energy it would come within 0.2 eV of being stable in HSE06, or within 0.8 eV where it has more such bonds than r²SCAN+rVV10's choice. None came so near.", "As the Fermi level rises through the gap, the defect's charge seems to go from +3 to +2, then +1, then −3. (+3/+2) isn't settled, and came out 0.18 eV above the valence-band top and 0.97 eV below the conduction-band bottom. (+2/+1) isn't settled, and came out 0.27 eV above the valence-band top and 0.88 eV below the conduction-band bottom. (+1/−3) lies 0.62 eV above the valence-band top and 0.54 eV below the conduction-band bottom. It takes more than one electron at once (negative U), and there the charge 0 lies 0.54 eV higher by a hydrogen-like estimate, −1 lies 0.38 eV higher and −2 lies 0.57 eV higher.", "Counting from the valence-band top, the study from r²SCAN+rVV10's energies, in the same gap, has (+3/+1) at 0.15 eV; (+1/−3) at 0.51 eV.", "At a charge of −3, its 6 nearest S (at first 2.76 to 2.97 Å away) move about 0.15 Å outwards. At a charge of +1, one S atom nearby moves 2.7 Å, into the empty site, and then has 2 S at 2.07 Å. At a charge of +2, with one unpaired electron and 60% of the atoms' spin on three S, one S atom nearby moves 2.9 Å, into the empty site, and then has 2 S at 2.03 Å. At a charge of +3, one S atom nearby moves 3.4 Å, into the empty site, and then has 3 S at 2.04 to 2.24 Å.", "At a charge of +2 a carrier has a wide orbital, which in so small a cell gains up to 0.09 eV too much by exchange with itself, so it may be bound that much less.", "At a charge of −1 or above, the vacancy's holes can bond the anions around it in many ways. So further starting structures brought those anions together, or moved one towards the empty site. The most promising new structures, if any, were also relaxed in r²SCAN+rVV10, and count where it finds them clearly lower. A still lower one isn't ruled out. That near the valence-band top, and at so high a charge, (+3/+2) and (+2/+1) may not lie in the gap at all, given the error of the correction for the cell's size.", "At a charge of +3 it has in effect become S on Bi's site beside a vacancy of S. No barrier to that change was calculated, so a plain vacancy may persist, with other levels. Only the nearest neighbours are listed, so longer bonds may be left out.", "The study in r²SCAN has these doubts, which the hybrid hasn't tested. With the Fermi level at the valence-band top, Te on Bi's site and a distant vacancy of Te together cost 1.2 eV less, so there this vacancy may turn into such a pair."]}, "run_times": {"this_property": ["Our DFT code, r²SCAN single point, 2 runs (5 atoms): 4 s (100 k-points) and 9 s (338 k-points) on 4 vCPUs.", "Our DFT code, r²SCAN single point with band energies, 3 runs (5 atoms): from 5 s (200 k-points, bands at 7 k-points) to 20 s (200 k-points, bands at 104 k-points) on 4 vCPUs (Intel Xeon), summing to 31 s.", "Our DFT code, HSE06 single point with band energies (5 atoms, 121 k-points, bands at 4 k-points): 70 s on 16 vCPUs (Intel Xeon).", "Our DFT code, r²SCAN DFPT Γ-point phonons, permittivity and Born charges with their ground state (5 atoms, 200 k-points, 675-point k-mesh for the density and further k-points of its own for the field's response): 1.7 min on 4 vCPUs (AMD EPYC).", "pydefect, finite-size charge corrections, 45 runs: 1 to 5 s each on 4 vCPUs (AMD EPYC), summing to 1.9 min.", "Our DFT code, HSE06 single point of the perfect supercell for the step to the valence-band top (50 atoms, 1 k-point): 48 s on 16 vCPUs (Intel Xeon).", "Our DFT code, HSE06 single point with band edges for the step to the valence-band top (5 atoms, 147 k-points): 40 s on 16 vCPUs (Intel Xeon).", "Its runs, timed or not, include those on the perfect crystal, and the semilocal search for the defect's structures."]}}